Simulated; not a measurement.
{"formula": "NiTh6Cl15", "space_group": "Im-3m", "property": "magnetic ground state among collinear orders", "method": {"name": "r²SCAN+rVV10", "program": "dft", "known_error": "On oxides and halides that come out as metals without a U in our tests, it told rightly whether a magnet has a net moment or is an antiferromagnet in 25 of 44, and gave moments to 32 of 38 that have no magnetic order. Its competing phases and elements may have used any of our builds. Put on one zero, their energies agreed within 0.13 meV per atom in nine of ten, but about one magnetic run in fifty ended in another state."}, "notes": ["The moments are spins alone, and a site's is that within a sphere whose radius is about 0.4 of its atom's shortest bond.", "The values with spin–orbit coupling rest on a further run, with no atom moved and the spins started along c. All the others leave it out.", "The polarisation is averaged over about 0.1 eV.", "In our tests, without rVV10, r²SCAN made most magnetic metals' net moments too large, a few by over half. A weak moment can be several times too large, and even a large one may not be real.", "Without a U, r²SCAN+rVV10 can turn an insulating oxide or halide with moments into a metal."], "caution": "Some of these results are doubtful; see the notes after them.", "values": {"magnetic_order": "ferromagnetic", "kind_of_order_is_decided_in_this_method": false, "net_moment_μB_per_formula_unit": 1.0, "magnetisation_T": 0.017, "site_moments_μB": {"Ni": 0.32, "Th": 0.03}, "spin_polarisation_at_fermi_level_percent": 97, "whole_band_gap_of_the_insulating_spin_eV": 0.76, "with_spin_orbit": {"sizes_of_spin_moments_μB": {"Ni": 0.31}, "net_spin_moment_μB_per_formula_unit": 0.99}, "without_it_on_the_same_k_points": {"sizes_of_spin_moments_μB": {"Ni": 0.32}, "net_spin_moment_μB_per_formula_unit": 1.0}, "list_of_orders_from_another_structure_or_filling": [{"order": "parallel spins", "energy_meV_per_magnetic_atom": 0}, {"order": "spins opposed in all of the Ni–Ni pairs at 9.63 Å", "energy_meV_per_magnetic_atom": 2.0}, {"order": "spins opposed in half of the Ni–Ni pairs at 9.63 Å", "energy_meV_per_magnetic_atom": 7.2}, {"order": "no moments", "energy_meV_per_magnetic_atom": 30}]}, "structure": {"cell": {"a": 11.121}, "sites": [["Ni", "2a", 0, 0, 0], ["Th", "12e", 0.2475, 0, 0], ["Cl", "6b", 0, 0.5, 0.5], ["Cl", "24h", 0, 0.251, 0.251]], "relaxed_in": "r²SCAN+rVV10", "starting_structure": "a calculated one from the Alexandria database"}, "ground_state": {"method": "r²SCAN+rVV10", "program": "dft", "energy_above_hull_meV_per_atom": 44}, "notes_on_the_results": {"notes": ["By their coarse meshes of k-points, the list's energies can be several meV off.", "The runs in the list of orders had another structure, spin state or filling of the orbitals than the ground state, so their energies don't measure the coupling of its spins.", "The magnetic order is undecided, since the lowest states are too close to rank with confidence. One of them has opposed spins and no net moment, and the values are for another.", "This is the lowest state found from 11 collinear starts. The list's distances and energies, per Ni, are from rougher runs with fewer k-points, on the structure to which parallel spins first relaxed. With the two compared states relaxed and with the full k-points, the best other state (spins opposed in half of the pairs at 9.63 Å) lies 0.5 meV per Ni higher.", "Parallel spins gain 28 meV per Ni on leaving the crystal's symmetry, under which the electrons share a degenerate level's orbitals equally. That comes from filling some of those orbitals rather than others, together with the distortion, and mostly from the filling if the atoms hardly move.", "A distortion to a lower symmetry strains the crystal by up to 0.5% and shifts atoms by up to 0.06 Å, which is averaged out in the structure that is given.", "The ground state's Fermi level lies about 0.3 eV above a gap of about 0.4 eV, with 1 electron between them for every 22 atoms. It is a half-metal, with its gap in the minority spin."]}}